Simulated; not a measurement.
{"formula": "PdAgAu", "space_group": "C2", "property": "relaxed structure and formation energy", "method": {"name": "r²SCAN", "program": "dft", "known_error": "On alloys and other crystals with few anions or none in our tests, it missed measured formation enthalpies by 0.05 eV per atom and volumes by 1.5% on average. Its competing phases and elements may have used one too. Put on one zero, their energies agreed within 0.13 meV per atom in nine of ten, but about one magnetic run in fifty ended in another state."}, "notes": ["A learned potential took the relaxation's first steps, and DFT finished it. No distortion of lower symmetry was looked for, except any that an order of spins or orbitals brings, so the crystal may be unstable against one.", "The values with spin–orbit coupling rest on a further run, with no atom moved. All the others leave it out.", "The hull is built from a list of measured and predicted phases of these elements, in the same method. Most of those were relaxed by a learned potential and then loosely by DFT, which in a few left the potential's cell as it was.", "In our tests the cohesive energies of 22 transition metals missed by 0.4 eV per atom on average, and a compound carries its elements' errors in proportion.", "The states at the Fermi level are averaged over about 0.1 eV.", "A label such as Pd1 counts that element's sites, in the structure's order.", "The formation energy is relative to fcc Pd (ferromagnetic in r²SCAN, unlike the real metal; the moments lower it by about 10 meV per atom), fcc Ag and fcc Au.", "Our list of phases has no other structure of this formula, so none was compared."], "values": {"formation_energy_eV_per_atom": -0.118, "energy_above_hull_meV_per_atom": 0, "cohesive_energy_eV_per_atom": 3.58, "band_gap_eV": 0.0, "states_at_fermi_level_per_eV_per_atom": 0.3, "unenhanced_sommerfeld_coefficient_mJ_per_K2_per_mol_of_atoms": 0.7, "density_g_per_cm3": 13.83, "volume_Å3_per_atom": 16.46, "magnetic_order": "none", "formation_energy_with_spin_orbit_eV_per_atom": -0.12, "band_gap_with_spin_orbit_eV": 0.0, "states_at_fermi_level_with_spin_orbit_per_eV_per_atom": 0.31, "dimensions_of_bonding": 3, "is_polar": true, "nearest_neighbours_Å": {"Ag–Au": 2.84, "Pd–Au": 2.84}, "neighbours": {"Pd1": "5 Au (2 at 2.84, 1 at 2.85 and 2 at 2.86 Å), 4 Ag (2 at 2.85 and 2 at 2.87 Å) and 3 Pd (2 at 2.85 and 1 at 2.87 Å) [cuboctahedron]", "Pd2": "5 Au (2 at 2.85 and 3 at 2.86 Å), 3 Pd (2 at 2.85 and 1 at 2.87 Å) and 4 Ag at 2.86 Å [cuboctahedron]", "Ag1": "5 Au (1 at 2.84, 2 at 2.85 and 2 at 2.87 Å), 3 Ag (1 at 2.85 and 2 at 2.86 Å) and 4 Pd (2 at 2.86 and 2 at 2.87 Å) [cuboctahedron]", "Ag2": "5 Au (2 at 2.84, 2 at 2.86 and 1 at 2.89 Å), 4 Pd (2 at 2.85 and 2 at 2.86 Å) and 3 Ag (1 at 2.85 and 2 at 2.86 Å) [cuboctahedron]", "Au1": "4 Ag (2 at 2.85 and 2 at 2.86 Å), 6 Pd (1 at 2.85 and 5 at 2.86 Å) and 2 Au at 2.87 Å [cuboctahedron]", "Au2": "6 Ag (3 at 2.84, 2 at 2.87 and 1 at 2.89 Å), 4 Pd (2 at 2.84 and 2 at 2.85 Å) and 2 Au at 2.87 Å [cuboctahedron]"}, "lowest_mixture_of_other_formulas": [{"formula": "Pd3Ag3Au2", "space_group": "Pmmm", "share_of_atoms": 0.444, "formation_energy_eV_per_atom": -0.113, "structure_is_from": "Alexandria"}, {"formula": "Pd2AgAu3", "space_group": "Fddd", "share_of_atoms": 0.333, "formation_energy_eV_per_atom": -0.126, "structure_is_from": "Alexandria"}, {"formula": "PdAg2Au", "space_group": "P4/mmm", "share_of_atoms": 0.222, "formation_energy_eV_per_atom": -0.116, "structure_is_from": "Alexandria"}], "energy_above_that_mixture_meV_per_atom": 0}, "structure": {"cell": {"a": 4.947, "b": 8.574, "c": 4.95, "beta": 109.79}, "sites": [["Pd", "2a", 0, 0, 0], ["Pd", "2a", 0, 0.335, 0], ["Ag", "2b", 0, 0.1688, 0.5], ["Ag", "2b", 0, 0.5012, 0.5], ["Au", "2a", 0, 0.6681, 0], ["Au", "2b", 0, 0.8379, 0.5]], "relaxed_in": "r²SCAN", "before_relaxation": {"source": "a guess, made by putting other elements into another crystal's structure, and relaxing or resizing it with learned potentials", "space_group": "C2", "cell": {"a": 4.96, "b": 8.567, "c": 4.974, "beta": 109.77}, "sites": [["Pd", "2a", 0, 0, 0], ["Pd", "2a", 0, 0.3344, 0], ["Ag", "2b", 0, 0.1702, 0.5], ["Ag", "2b", 0, 0.5021, 0.5], ["Au", "2a", 0, 0.6681, 0], ["Au", "2b", 0, 0.8397, 0.5]]}}, "notes_on_the_results": {"notes": ["The relaxed crystal is itself among the listed phases, one built by analogy with a form of LiPdAu.", "No lower state came from starting with parallel spins."]}, "run_times": {"relaxation_and_ground_state": ["The learned potential PET-MAD, first guess at the structure, which DFT may not use (6 atoms): 14 s on 4 vCPUs (AMD EPYC).", "r²SCAN single point, 5 runs (6 atoms): from 20 s (288 k-points, light settings) to 76 s (10×10×10 k-mesh) on 4 vCPUs (AMD EPYC), summing to 3.3 min.", "r²SCAN relaxation, 2 runs (6 atoms): 19 s (448 k-points, 5 steps) and 21 s (10×10×10 k-mesh, 4 steps) on 16 vCPUs (AMD EPYC).", "r²SCAN single point with band energies (6 atoms, 8×8×8 k-mesh, bands at 631 k-points): 28 s on 16 vCPUs (AMD EPYC).", "r²SCAN single point with density of states (6 atoms, 192 k-points, 1,536-point k-mesh for the density of states): 14 s on 16 vCPUs (AMD EPYC).", "r²SCAN+SOC single point with density of states (6 atoms, 192 k-points, 1,536-point k-mesh for the density of states): 55 s on 16 vCPUs (AMD EPYC).", "Together these used 51 vCPU-minutes."]}}